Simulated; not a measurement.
{"series": "the reactions of one O vacancy (at O66, a vacancy of O) in a stack of amorphous SiO₂ on β-Ga₂O₃(-201), by the reagent", "what_changes": "the reagent", "about": "These values are gathered from the members' own records, and the series may have further members that aren't given here. A pair of members is compared in the methods that have both. The methods disagree on it if two put it in opposite orders, each by more than any stated margin, and it's otherwise too close to tell if one is within that margin. Signs are counted likewise. A percentage is null where the mean size is within the margin. Agreement between methods doesn't show that they're right.", "quantities": [{"quantity": "the barrier from the start, in eV", "methods_and_checks": [{"for": ["H that leaves", "a proton that strips its H"], "about": "Plane-wave PAW DFT, with waves that fade out about a cutoff of 510 eV and end at 561, the one k-point (¼, ¼, ¼) and 0.01 eV of Gaussian smearing. A learned potential proposed each route, and r²SCAN and HSE06 each relaxed its ends and its elastic band, unless a member's note says otherwise. The other hybrids are single points on HSE06's path, and the other functionals on r²SCAN's. Each member has its own lowest route, so the partner atoms can differ, as well as what the series changes. A route has a start and an end. Each is this route's own local minimum, with the reactants or the products side by side, and their lowest form can lie well under it. Against 10 measured activation energies of H₂'s reaction with dangling bonds and of the H's loss, with zero-point terms, HSE06 was 0.35 eV off on average (16% of their size). That missed our marks, but beat predicting no change between like cases. The others' mean misses were: HISS 0.36 eV (17%), r²SCAN 0.39 eV (18%). At the Si and Ge of a channel, its barriers counted from H₂ in the gas were on average 0.33 eV too low (21%), and its energies to free an H atom 0.48 eV too high (18%). Some of the measured barriers count from H₂ dissolved in the oxide, which could move that first error by 0.1 eV (6%) either way. Those are all in Si, SiGe, SiC or SiO₂, and no other material's, passivant's or step's energy was checked. On amorphous SiO₂ on β-Ga₂O₃(-201): In HSE06 the clean stack has filled states on O up to 0.4 eV over the crystal's valence edge, which can take a hole from a defect."}, {"for": ["H₂"], "about": "Plane-wave PAW DFT, with waves that fade out about a cutoff of 510 eV and end at 561, the one k-point (¼, ¼, ¼) and 0.01 eV of Gaussian smearing. A learned potential proposed each route, and r²SCAN and HSE06 each relaxed its ends and its elastic band, unless a member's note says otherwise. The other hybrids are single points on HSE06's path, and the other functionals on r²SCAN's. Each member has its own lowest route, so the partner atoms can differ, as well as what the series changes. A route has a start and an end. Each is this route's own local minimum, with the reactants or the products side by side, and their lowest form can lie well under it. A site alone was relaxed once from the clean stack's structure, with no search for lower forms. Against 10 measured activation energies of H₂'s reaction with dangling bonds and of the H's loss, with zero-point terms, HSE06 was 0.35 eV off on average (16% of their size). That missed our marks, but beat predicting no change between like cases. The others' mean misses were: HISS 0.36 eV (17%), r²SCAN 0.39 eV (18%). At the Si and Ge of a channel, its barriers counted from H₂ in the gas were on average 0.33 eV too low (21%), and its energies to free an H atom 0.48 eV too high (18%). Some of the measured barriers count from H₂ dissolved in the oxide, which could move that first error by 0.1 eV (6%) either way. Those are all in Si, SiGe, SiC or SiO₂, and no other material's, passivant's or step's energy was checked. On amorphous SiO₂ on β-Ga₂O₃(-201): In HSE06 the clean stack has filled states on O up to 0.4 eV over the crystal's valence edge, which can take a hole from a defect."}], "members": [{"member": "H that leaves", "note": "The step is H in the O vacancy → the vacancy + H on a nearby anion, in a cell of charge +1.", "HSE06": 1.76, "HISS": 2.0, "r²SCAN": 1.72}, {"member": "H₂", "note": "The step is the O vacancy + H₂ → 2 H on its cations. In HSE06 and r²SCAN the start's H₂ is stretched, so it is bound to the site and not free. In r²SCAN the start lies under 0.03 eV below the top, and so is hardly a minimum.", "HSE06": 0.06, "HISS": 0.06, "r²SCAN": 0.02, "r²SCAN+rVV10": 0.02, "RPBE": 0.05}, {"member": "a proton that strips its H", "note": "The step is H in the O vacancy + H on a nearby anion → the vacancy + H₂, in a cell of charge +2.", "HSE06": 1.14, "HISS": 1.25, "r²SCAN": 1.06}], "agreement": {"margin": 0.05, "all methods": {"on_each_member's_sign": {"agree": 2, "disagree": 0, "too_close_to_tell": 1}, "on_each_pair's_order": {"agree": 3, "disagree": 0}}, "HISS against HSE06": {"on_each_member's_sign": {"agree": 3, "disagree": 0}, "on_each_pair's_order": {"agree": 3, "disagree": 0}, "mean_difference": 0.117, "mean_absolute_difference_as_percent_of_the_mean_size": 11.8, "mean_absolute_difference_in_changes_between_members_as_percent_of_their_mean_size": 14.1}, "r²SCAN against HSE06": {"on_each_member's_sign": {"agree": 2, "disagree": 0, "too_close_to_tell": 1}, "on_each_pair's_order": {"agree": 3, "disagree": 0}, "mean_difference": -0.0533, "mean_absolute_difference_as_percent_of_the_mean_size": 5.4, "mean_absolute_difference_in_changes_between_members_as_percent_of_their_mean_size": 2.4}}}, {"quantity": "the reverse barrier, in eV", "methods_and_checks": [{"for": ["H that leaves", "a proton that strips its H"], "about": "Plane-wave PAW DFT, with waves that fade out about a cutoff of 510 eV and end at 561, the one k-point (¼, ¼, ¼) and 0.01 eV of Gaussian smearing. A learned potential proposed each route, and r²SCAN and HSE06 each relaxed its ends and its elastic band, unless a member's note says otherwise. The other hybrids are single points on HSE06's path, and the other functionals on r²SCAN's. Each member has its own lowest route, so the partner atoms can differ, as well as what the series changes. A route has a start and an end. Each is this route's own local minimum, with the reactants or the products side by side, and their lowest form can lie well under it. Against 10 measured activation energies of H₂'s reaction with dangling bonds and of the H's loss, with zero-point terms, HSE06 was 0.35 eV off on average (16% of their size). That missed our marks, but beat predicting no change between like cases. The others' mean misses were: HISS 0.36 eV (17%), r²SCAN 0.39 eV (18%). At the Si and Ge of a channel, its barriers counted from H₂ in the gas were on average 0.33 eV too low (21%), and its energies to free an H atom 0.48 eV too high (18%). Some of the measured barriers count from H₂ dissolved in the oxide, which could move that first error by 0.1 eV (6%) either way. Those are all in Si, SiGe, SiC or SiO₂, and no other material's, passivant's or step's energy was checked. On amorphous SiO₂ on β-Ga₂O₃(-201): In HSE06 the clean stack has filled states on O up to 0.4 eV over the crystal's valence edge, which can take a hole from a defect."}, {"for": ["H₂"], "about": "Plane-wave PAW DFT, with waves that fade out about a cutoff of 510 eV and end at 561, the one k-point (¼, ¼, ¼) and 0.01 eV of Gaussian smearing. A learned potential proposed each route, and r²SCAN and HSE06 each relaxed its ends and its elastic band, unless a member's note says otherwise. The other hybrids are single points on HSE06's path, and the other functionals on r²SCAN's. Each member has its own lowest route, so the partner atoms can differ, as well as what the series changes. A route has a start and an end. Each is this route's own local minimum, with the reactants or the products side by side, and their lowest form can lie well under it. A site alone was relaxed once from the clean stack's structure, with no search for lower forms. Against 10 measured activation energies of H₂'s reaction with dangling bonds and of the H's loss, with zero-point terms, HSE06 was 0.35 eV off on average (16% of their size). That missed our marks, but beat predicting no change between like cases. The others' mean misses were: HISS 0.36 eV (17%), r²SCAN 0.39 eV (18%). At the Si and Ge of a channel, its barriers counted from H₂ in the gas were on average 0.33 eV too low (21%), and its energies to free an H atom 0.48 eV too high (18%). Some of the measured barriers count from H₂ dissolved in the oxide, which could move that first error by 0.1 eV (6%) either way. Those are all in Si, SiGe, SiC or SiO₂, and no other material's, passivant's or step's energy was checked. On amorphous SiO₂ on β-Ga₂O₃(-201): In HSE06 the clean stack has filled states on O up to 0.4 eV over the crystal's valence edge, which can take a hole from a defect."}], "members": [{"member": "H that leaves", "note": "The step is H in the O vacancy → the vacancy + H on a nearby anion, in a cell of charge +1.", "HSE06": 1.03, "HISS": 1.13, "r²SCAN": 0.92}, {"member": "H₂", "note": "The step is the O vacancy + H₂ → 2 H on its cations. In HSE06 and r²SCAN the start's H₂ is stretched, so it is bound to the site and not free. In r²SCAN the start lies under 0.03 eV below the top, and so is hardly a minimum.", "HSE06": 1.69, "HISS": 2.04, "r²SCAN": 1.63, "r²SCAN+rVV10": 1.62, "RPBE": 1.17}, {"member": "a proton that strips its H", "note": "The step is H in the O vacancy + H on a nearby anion → the vacancy + H₂, in a cell of charge +2.", "HSE06": 0.47, "HISS": 0.54, "r²SCAN": 0.48}], "agreement": {"margin": 0.05, "all methods": {"on_each_member's_sign": {"agree": 3, "disagree": 0}, "on_each_pair's_order": {"agree": 3, "disagree": 0}}, "HISS against HSE06": {"on_each_member's_sign": {"agree": 3, "disagree": 0}, "on_each_pair's_order": {"agree": 3, "disagree": 0}, "mean_difference": 0.173, "mean_absolute_difference_as_percent_of_the_mean_size": 16.3, "mean_absolute_difference_in_changes_between_members_as_percent_of_their_mean_size": 23.0}, "r²SCAN against HSE06": {"on_each_member's_sign": {"agree": 3, "disagree": 0}, "on_each_pair's_order": {"agree": 3, "disagree": 0}, "mean_difference": -0.0533, "mean_absolute_difference_as_percent_of_the_mean_size": 5.6, "mean_absolute_difference_in_changes_between_members_as_percent_of_their_mean_size": 9.8}}}, {"quantity": "the reaction energy, in eV", "methods_and_checks": [{"for": ["H that leaves", "a proton that strips its H"], "about": "Plane-wave PAW DFT, with waves that fade out about a cutoff of 510 eV and end at 561, the one k-point (¼, ¼, ¼) and 0.01 eV of Gaussian smearing. A learned potential proposed each route, and r²SCAN and HSE06 each relaxed its ends and its elastic band, unless a member's note says otherwise. The other hybrids are single points on HSE06's path, and the other functionals on r²SCAN's. Each member has its own lowest route, so the partner atoms can differ, as well as what the series changes. A route has a start and an end. Each is this route's own local minimum, with the reactants or the products side by side, and their lowest form can lie well under it. Against 10 measured activation energies of H₂'s reaction with dangling bonds and of the H's loss, with zero-point terms, HSE06 was 0.35 eV off on average (16% of their size). That missed our marks, but beat predicting no change between like cases. The others' mean misses were: HISS 0.36 eV (17%), r²SCAN 0.39 eV (18%). At the Si and Ge of a channel, its barriers counted from H₂ in the gas were on average 0.33 eV too low (21%), and its energies to free an H atom 0.48 eV too high (18%). Some of the measured barriers count from H₂ dissolved in the oxide, which could move that first error by 0.1 eV (6%) either way. Those are all in Si, SiGe, SiC or SiO₂, and no other material's, passivant's or step's energy was checked. On amorphous SiO₂ on β-Ga₂O₃(-201): In HSE06 the clean stack has filled states on O up to 0.4 eV over the crystal's valence edge, which can take a hole from a defect."}, {"for": ["H₂"], "about": "Plane-wave PAW DFT, with waves that fade out about a cutoff of 510 eV and end at 561, the one k-point (¼, ¼, ¼) and 0.01 eV of Gaussian smearing. A learned potential proposed each route, and r²SCAN and HSE06 each relaxed its ends and its elastic band, unless a member's note says otherwise. The other hybrids are single points on HSE06's path, and the other functionals on r²SCAN's. Each member has its own lowest route, so the partner atoms can differ, as well as what the series changes. A route has a start and an end. Each is this route's own local minimum, with the reactants or the products side by side, and their lowest form can lie well under it. A site alone was relaxed once from the clean stack's structure, with no search for lower forms. Against 10 measured activation energies of H₂'s reaction with dangling bonds and of the H's loss, with zero-point terms, HSE06 was 0.35 eV off on average (16% of their size). That missed our marks, but beat predicting no change between like cases. The others' mean misses were: HISS 0.36 eV (17%), r²SCAN 0.39 eV (18%). At the Si and Ge of a channel, its barriers counted from H₂ in the gas were on average 0.33 eV too low (21%), and its energies to free an H atom 0.48 eV too high (18%). Some of the measured barriers count from H₂ dissolved in the oxide, which could move that first error by 0.1 eV (6%) either way. Those are all in Si, SiGe, SiC or SiO₂, and no other material's, passivant's or step's energy was checked. On amorphous SiO₂ on β-Ga₂O₃(-201): In HSE06 the clean stack has filled states on O up to 0.4 eV over the crystal's valence edge, which can take a hole from a defect."}], "members": [{"member": "H that leaves", "note": "The step is H in the O vacancy → the vacancy + H on a nearby anion, in a cell of charge +1.", "HSE06": 0.73, "HISS": 0.87, "r²SCAN": 0.8}, {"member": "H₂", "note": "The step is the O vacancy + H₂ → 2 H on its cations. In HSE06 and r²SCAN the start's H₂ is stretched, so it is bound to the site and not free. In r²SCAN the start lies under 0.03 eV below the top, and so is hardly a minimum.", "HSE06": -1.63, "HISS": -1.98, "r²SCAN": -1.61, "r²SCAN+rVV10": -1.61, "RPBE": -1.12}, {"member": "a proton that strips its H", "note": "The step is H in the O vacancy + H on a nearby anion → the vacancy + H₂, in a cell of charge +2.", "HSE06": 0.67, "HISS": 0.71, "r²SCAN": 0.58}], "agreement": {"margin": 0.05, "all methods": {"on_each_member's_sign": {"agree": 3, "disagree": 0}, "on_each_pair's_order": {"agree": 3, "disagree": 0}}, "HISS against HSE06": {"on_each_member's_sign": {"agree": 3, "disagree": 0}, "on_each_pair's_order": {"agree": 3, "disagree": 0}, "mean_difference": -0.0567, "mean_absolute_difference_as_percent_of_the_mean_size": 17.5, "mean_absolute_difference_in_changes_between_members_as_percent_of_their_mean_size": 20.8}, "r²SCAN against HSE06": {"on_each_member's_sign": {"agree": 3, "disagree": 0}, "on_each_pair's_order": {"agree": 3, "disagree": 0}, "mean_difference": 0.0, "mean_absolute_difference_as_percent_of_the_mean_size": 5.9, "mean_absolute_difference_in_changes_between_members_as_percent_of_their_mean_size": 6.8}}}]}